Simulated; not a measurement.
{"formula": "WRhPt", "space_group": "I4mm", "property": "relaxed structure and formation energy", "method": {"name": "r²SCAN", "program": "our DFT code", "known_error": "On alloys and other crystals with few anions or none in our tests, it missed measured formation enthalpies by 0.05 eV per atom and volumes by 1.5% on average. Its competing phases and elements may have used any of our builds. Put on one zero, their energies agreed within 0.13 meV per atom in nine of ten, but about one magnetic run in fifty ended in another state."}, "notes": ["A learned potential took the relaxation's first steps, and DFT finished it. No distortion of lower symmetry was looked for, except any that an order of spins or orbitals brings, so the crystal may be unstable against one.", "The values with spin–orbit coupling rest on a further run, with no atom moved. All the others leave it out. In our tests on six compounds, our DFT code and VASP differed by 0.01 eV per atom on average in the coupling's effect on the formation energy.", "The hull is built from a list of measured and predicted phases of these elements, in the same method. Most of those were relaxed by a learned potential and then loosely by DFT, which in a few left the potential's cell as it was.", "In our tests the cohesive energies of 22 transition metals missed by 0.4 eV per atom on average, and a compound carries its elements' errors in proportion.", "The states at the Fermi level are averaged over about 0.1 eV.", "The formation energy is relative to bcc W, fcc Rh and fcc Pt.", "Our list of phases has no other structure of this formula, so none was compared."], "structure": {"cell": {"a": 2.756, "c": 11.728}, "sites": [["W", "2a", 0, 0, 0], ["Rh", "2a", 0, 0, 0.3448], ["Pt", "2a", 0, 0, 0.6664]], "relaxed_in": "r²SCAN", "before_relaxation": {"source": "a calculated one from the Alexandria database", "space_group": "I4mm", "cell": {"a": 2.773, "c": 11.867}, "sites": [["W", "2a", 0, 0, 0], ["Rh", "2a", 0, 0, 0.3434], ["Pt", "2a", 0, 0, 0.6654]]}}, "values": {"formation_energy_eV_per_atom": -0.249, "energy_above_hull_meV_per_atom": 57, "cohesive_energy_eV_per_atom": 6.61, "band_gap_eV": 0.0, "states_at_fermi_level_per_eV_per_atom": 0.7, "unenhanced_sommerfeld_coefficient_mJ_per_K2_per_mol_of_atoms": 1.65, "density_g_per_cm3": 17.96, "volume_Å3_per_atom": 14.85, "magnetic_order": "none", "formation_energy_with_spin_orbit_eV_per_atom": -0.232, "band_gap_with_spin_orbit_eV": 0.0, "states_at_fermi_level_with_spin_orbit_per_eV_per_atom": 0.71, "dimensions_of_bonding": 3, "is_polar": true, "nearest_neighbours_Å": {"W–Rh": 2.67, "Pt–Pt": 2.76}, "neighbours": {"W": "4 Rh at 2.67 Å, 4 W at 2.76 Å and 4 Pt at 2.76 Å [cuboctahedron]", "Rh": "4 W at 2.67 Å, 4 Rh at 2.76 Å and 4 Pt at 2.86 Å [cuboctahedron]", "Pt": "4 Pt at 2.76 Å, 4 W at 2.76 Å and 4 Rh at 2.86 Å [cuboctahedron]"}, "lowest_mixture_of_other_formulas": [{"formula": "WPt2", "space_group": "Immm", "share_of_atoms": 0.5, "formation_energy_eV_per_atom": -0.348, "structure_is_from": "the Materials Project"}, {"formula": "WRh2", "space_group": "Pnma", "share_of_atoms": 0.5, "formation_energy_eV_per_atom": -0.264, "structure_is_from": "Alexandria"}], "energy_above_that_mixture_meV_per_atom": 57}, "notes_on_the_results": {"notes": ["No lower state came from starting with parallel or opposed spins."]}, "run_times": {"relaxation_and_ground_state": ["The learned potential PET-MAD, first guess at the structure, which DFT may not use (3 atoms): 11 s on 4 vCPUs (AMD EPYC).", "Our DFT code, r²SCAN single point, 14 runs: from 7 s (3 atoms, 675 k-points, light settings) to 44 s (6 atoms, 400 k-points, spin-polarised, light settings) on 4 vCPUs (Intel Xeon), summing to 4.0 min.", "Our DFT code, r²SCAN relaxation (3 atoms, 800 k-points, 5 steps): 13 s on 4 vCPUs (Intel Xeon).", "Our DFT code, r²SCAN relaxation (3 atoms, 4,608 k-points, 6 steps): 23 s on 16 vCPUs (Intel Xeon).", "Our DFT code, r²SCAN single point with band energies (3 atoms, 1,125 k-points, bands at 387 k-points): 25 s on 4 vCPUs (Intel Xeon).", "Our DFT code, r²SCAN single point with density of states (3 atoms, 3,087 k-points): 20 s on 4 vCPUs (Intel Xeon).", "Our DFT code, r²SCAN+SOC single point with density of states (3 atoms, 3,087 k-points): 17 s on 16 vCPUs (Intel Xeon).", "Together these used 31 vCPU-minutes."]}}